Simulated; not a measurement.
{"material": "amorphous Mg₀.₆Al₀.₄O₀.₈₇N₀.₂₂ on 4H-SiC", "family": "amorphous insulators on GaN and silicon carbide", "design": {"channel": "4H-SiC", "host": "Mg", "guest": "Al", "share": 0.4, "nitrogen": 0.2}, "what": "one cell of amorphous Mg₀.₆Al₀.₄O₀.₈₇N₀.₂₂", "formula": "Al26Mg39N14O57", "method": "Quenched from the melt with the learned potential PET-MAD, which also gave the vibrations, and relaxed with its cell in r²SCAN (our DFT code). The gap with vibrations is from one snapshot, so its difference from the gap at rest is noisy. A gap is at Γ. It passes over one filled level for every 20 anions, and up to as many empty ones that are spread over fewer than ten atoms. The optical permittivity is from r²SCAN in VASP.", "check_against_measurements": {"summary": "Barriers for holes were compared with 18 photoemission values from three groups, mostly of simple oxides on GaN. A change of insulator within one group's values was 0.63 eV off, against 1.03 eV for predicting no change, but among the metal oxides alone it was hardly better than predicting no change. Barriers for electrons failed the same check (1.6 eV off, no better than no change), and oxynitrides, the interface's own dipole and the other properties are unchecked.", "properties": {"barrier for holes": {"bar": "missed, with an error in a change of 0.63 eV, where 0.5 was allowed and predicting no change gives 1.03", "least_change_taken_as_resolved": "0.65 eV"}}, "failed": {"barrier for electrons": "an error in a change of 1.63 eV, against a bar of 0.50 and 1.60 for predicting no change"}}, "known_limit": "Against 12 measured cases on GaN and SiC, ten of this method's conduction edges were within about 0.8 eV, as often high as low. MgO's was about 3 eV too low, and that of an oxide of Al and Ti 1.5 eV too high. So a change in the barrier for electrons between insulators was no better than predicting none.", "caveats": ["By our own rule, a cell is partly crystallised if its cations' strongest Bragg peak is over half a perfect crystal's. Glassy ones have 0.15 to 0.4 of it, and some lie between.", "The hybrid's gaps of these glasses can miss those of real films by about 2 eV either way. Silica's is 9.9 eV against a measured 8.9 (Afanas'ev and Stesmans, 2000), and MgO's barriers on GaN are 2.3 eV for holes and 0.1 for electrons, against a measured 1.2 and 2.8 (Supardan and colleagues, 2019)."], "quench_ps": 14.7, "partly_crystallised": false, "density_g_cm3": 2.856, "optical_permittivity_zz": 3.068, "gap_ev": {"r2scan": 3.022, "hse06": 3.853, "dielectric_dependent_pbe0": 5.219, "dielectric_dependent_pbe0_with_vibrations": 4.876}, "cations": {"Al": {"anions_around": 4.038, "median_bond_angstrom": 1.806}, "Mg": {"anions_around": 4.615, "median_bond_angstrom": 2.065}}, "largest_force_left_ev_angstrom": 0.029, "structure_from_learned_potential": {"lattice_angstrom": [[11.716, 0.0, 0.0], [0.0, 11.716, 0.0], [0.0, 0.0, 11.716]], "sites_fractional": [["O", 0.8526, 0.0512, 0.6293], ["O", 0.0848, 0.6921, 0.7249], ["O", 0.2329, 0.8644, 0.8609], ["Mg", 0.0034, 0.2623, 0.3823], ["O", 0.6477, 0.1009, 0.4042], ["Al", 0.2558, 0.1279, 0.3353], ["Al", 0.4739, 0.8185, 0.0882], ["O", 0.524, 0.3878, 0.4856], ["N", 0.8556, 0.8133, 0.7334], ["O", 0.9552, 0.7404, 0.9637], ["O", 0.183, 0.25, 0.3873], ["Al", 0.9288, 0.5878, 0.003], ["Mg", 0.8521, 0.4863, 0.4855], ["O", 0.6606, 0.244, 0.2307], ["Al", 0.8584, 0.8442, 0.8907], ["Al", 0.3742, 0.6158, 0.9591], ["O", 0.3076, 0.0791, 0.9624], ["Al", 0.752, 0.1886, 0.3391], ["Mg", 0.078, 0.2137, 0.8733], ["Mg", 0.2504, 0.6916, 0.6834], ["Al", 0.9778, 0.023, 0.027], ["O", 0.4836, 0.9368, 0.5147], ["Mg", 0.3854, 0.85, 0.7975], ["O", 0.4505, 0.2672, 0.8356], ["O", 0.825, 0.617, 0.3637], ["Al", 0.351, 0.0093, 0.4793], ["N", 0.9681, 0.5976, 0.1575], ["O", 0.7762, 0.453, 0.1626], ["Mg", 0.2434, 0.3783, 0.2917], ["O", 0.1605, 0.5354, 0.291], ["O", 0.111, 0.9436, 0.0293], ["O", 0.9354, 0.2468, 0.7932], ["Al", 0.5007, 0.6109, 0.7258], ["N", 0.2233, 0.6392, 0.0079], ["Mg", 0.609, 0.2379, 0.7697], ["O", 0.7729, 0.8955, 0.3053], ["O", 0.2547, 0.3308, 0.0963], ["Mg", 0.362, 0.477, 0.5706], ["Mg", 0.006, 0.4117, 0.7839], ["Mg", 0.6864, 0.3994, 0.286], ["Mg", 0.5216, 0.1621, 0.2901], ["Mg", 0.216, 0.9724, 0.6822], ["Mg", 0.1543, 0.6431, 0.1674], ["N", 0.8868, 0.9999, 0.9022], ["O", 0.2911, 0.7321, 0.3882], ["Al", 0.239, 0.593, 0.4151], ["Mg", 0.622, 0.2107, 0.0631], ["N", 0.2537, 0.9679, 0.3651], ["O", 0.735, 0.8365, 0.5315], ["O", 0.0499, 0.3397, 0.1974], ["O", 0.6408, 0.1317, 0.8997], ["N", 0.5737, 0.5399, 0.3201], ["O", 0.0117, 0.1973, 0.5418], ["Al", 0.7739, 0.9245, 0.6506], ["O", 0.1212, 0.7982, 0.2169], ["Mg", 0.664, 0.6695, 0.9541], ["O", 0.4247, 0.002, 0.7555], ["Al", 0.5724, 0.6573, 0.2061], ["O", 0.0568, 0.9295, 0.6337], ["Al", 0.5275, 0.0116, 0.6491], ["Mg", 0.2276, 0.8101, 0.0218], ["Mg", 0.7117, 0.8464, 0.1578], ["O", 0.131, 0.0725, 0.8012], ["N", 0.3353, 0.8884, 0.1246], ["Mg", 0.6815, 0.4632, 0.7265], ["N", 0.4996, 0.6657, 0.0463], ["O", 0.4946, 0.4617, 0.7431], ["Al", 0.4058, 0.2878, 0.1157], ["O", 0.7591, 0.3198, 0.4219], ["O", 0.3346, 0.4799, 0.3996], ["O", 0.4112, 0.3278, 0.2619], ["Mg", 0.642, 0.2649, 0.5304], ["Al", 0.8181, 0.5905, 0.2179], ["O", 0.5435, 0.1597, 0.6244], ["O", 0.5032, 0.932, 0.9835], ["Al", 0.8924, 0.9871, 0.2848], ["Mg", 0.9053, 0.2485, 0.1421], ["O", 0.7174, 0.6792, 0.1523], ["Mg", 0.6395, 0.926, 0.4048], ["O", 0.2775, 0.093, 0.5811], ["Mg", 0.196, 0.4532, 0.9702], ["O", 0.3893, 0.6792, 0.8098], ["Mg", 0.9733, 0.029, 0.7536], ["Mg", 0.8554, 0.776, 0.4203], ["Al", 0.5866, 0.5476, 0.4879], ["Al", 0.1939, 0.9997, 0.9139], ["Al", 0.4642, 0.4332, 0.3501], ["N", 0.479, 0.6268, 0.5712], ["O", 0.7856, 0.2747, 0.0267], ["O", 0.7245, 0.3063, 0.6699], ["O", 0.6377, 0.6441, 0.7806], ["Mg", 0.4034, 0.2205, 0.5589], ["O", 0.915, 0.9407, 0.1414], ["O", 0.9721, 0.4274, 0.3879], ["O", 0.6533, 0.3987, 0.883], ["O", 0.3968, 0.1398, 0.4028], ["O", 0.6442, 0.9495, 0.7203], ["O", 0.2037, 0.1234, 0.196], ["Al", 0.4998, 0.3976, 0.8993], ["Mg", 0.3158, 0.3516, 0.7807], ["O", 0.9593, 0.4842, 0.6379], ["Al", 0.9923, 0.7958, 0.6586], ["Mg", 0.822, 0.171, 0.9002], ["Mg", 0.1733, 0.2344, 0.5605], ["Al", 0.1364, 0.234, 0.1207], ["Mg", 0.6487, 0.9634, 0.8943], ["O", 0.9808, 0.9193, 0.3905], ["Mg", 0.8733, 0.2303, 0.6385], ["N", 0.8934, 0.1435, 0.2949], ["Mg", 0.1342, 0.838, 0.3869], ["N", 0.4673, 0.1428, 0.1247], ["O", 0.5218, 0.3584, 0.0478], ["N", 0.2045, 0.5757, 0.5642], ["O", 0.9833, 0.7121, 0.5304], ["O", 0.3081, 0.8368, 0.6353], ["O", 0.3632, 0.4691, 0.9198], ["O", 0.0282, 0.5178, 0.9169], ["N", 0.0248, 0.172, 0.0329], ["O", 0.1603, 0.3507, 0.8382], ["Al", 0.0202, 0.4781, 0.2594], ["Al", 0.0557, 0.591, 0.5991], ["Al", 0.3971, 0.0208, 0.0699], ["O", 0.7133, 0.5474, 0.5717], ["Mg", 0.7332, 0.7008, 0.6522], ["Mg", 0.9828, 0.7896, 0.1281], ["O", 0.7266, 0.8296, 0.9689], ["Mg", 0.3681, 0.8446, 0.2867], ["Mg", 0.1847, 0.9564, 0.1894], ["Mg", 0.4064, 0.7709, 0.5197], ["N", 0.5412, 0.8137, 0.2369], ["O", 0.2988, 0.3302, 0.618], ["O", 0.7921, 0.5508, 0.9611], ["Al", 0.7381, 0.4175, 0.012], ["Mg", 0.0966, 0.6711, 0.8861], ["Mg", 0.9821, 0.033, 0.5163], ["Mg", 0.4473, 0.1111, 0.8766]]}, "structure_after_r2scan": {"lattice_angstrom": [[11.917, 0.031, -0.367], [0.031, 11.598, -0.077], [-0.367, -0.077, 11.611]], "sites_fractional": [["O", 0.8502, 0.055, 0.6061], ["O", 0.0831, 0.6909, 0.7248], ["O", 0.2174, 0.8301, 0.8694], ["Mg", 0.9922, 0.2654, 0.3851], ["O", 0.6355, 0.0705, 0.3765], ["Al", 0.2505, 0.138, 0.3387], ["Al", 0.4731, 0.8045, 0.1157], ["O", 0.5231, 0.3926, 0.4976], ["N", 0.8566, 0.8104, 0.7184], ["O", 0.9557, 0.7409, 0.9585], ["O", 0.1776, 0.2589, 0.3901], ["Al", 0.9331, 0.5872, 0.9928], ["Mg", 0.8712, 0.5349, 0.4918], ["O", 0.658, 0.2491, 0.2416], ["Al", 0.859, 0.8467, 0.8756], ["Al", 0.3699, 0.6157, 0.9656], ["O", 0.3332, 0.0228, 0.9358], ["Al", 0.7424, 0.1677, 0.3455], ["Mg", 0.0813, 0.207, 0.869], ["Mg", 0.2476, 0.7063, 0.7085], ["Al", 0.9884, 0.0244, 0.0164], ["O", 0.4688, 0.9362, 0.5259], ["Mg", 0.3754, 0.8649, 0.8154], ["O", 0.4444, 0.2698, 0.8288], ["O", 0.8212, 0.6285, 0.3506], ["Al", 0.3495, 0.0184, 0.4826], ["N", 0.9639, 0.5975, 0.1538], ["O", 0.7645, 0.4577, 0.1627], ["Mg", 0.2441, 0.3844, 0.3], ["O", 0.146, 0.5343, 0.3095], ["O", 0.1227, 0.9528, 0.027], ["O", 0.9391, 0.2364, 0.779], ["Al", 0.5016, 0.6219, 0.7347], ["N", 0.2235, 0.6313, 0.018], ["Mg", 0.6079, 0.244, 0.7821], ["O", 0.7729, 0.8921, 0.2712], ["O", 0.2449, 0.3381, 0.0934], ["Mg", 0.38, 0.4823, 0.5796], ["Mg", 0.0069, 0.4042, 0.7771], ["Mg", 0.7159, 0.3982, 0.308], ["Mg", 0.5143, 0.1613, 0.2876], ["Mg", 0.1965, 0.9795, 0.6592], ["Mg", 0.1491, 0.6318, 0.1716], ["N", 0.8964, 0.0008, 0.8881], ["O", 0.2798, 0.7392, 0.3995], ["Al", 0.2416, 0.5966, 0.4266], ["Mg", 0.6171, 0.2193, 0.0686], ["N", 0.2456, 0.9772, 0.3676], ["O", 0.7386, 0.8357, 0.5083], ["O", 0.0433, 0.3401, 0.2024], ["O", 0.6361, 0.1303, 0.9072], ["N", 0.586, 0.5296, 0.3299], ["O", 0.0163, 0.1958, 0.5405], ["Al", 0.781, 0.9252, 0.6282], ["O", 0.1296, 0.7973, 0.2027], ["Mg", 0.6659, 0.6678, 0.9604], ["O", 0.4797, 0.9829, 0.7842], ["Al", 0.5779, 0.6462, 0.2167], ["O", 0.045, 0.9247, 0.6176], ["Al", 0.5381, 0.0068, 0.6511], ["Mg", 0.2231, 0.8024, 0.046], ["Mg", 0.6983, 0.8565, 0.12], ["O", 0.1339, 0.0621, 0.7968], ["N", 0.3426, 0.8877, 0.1359], ["Mg", 0.6838, 0.4739, 0.7435], ["N", 0.4961, 0.6567, 0.0581], ["O", 0.4874, 0.4714, 0.7446], ["Al", 0.3958, 0.2919, 0.1146], ["O", 0.7627, 0.2787, 0.4537], ["O", 0.3439, 0.4934, 0.3966], ["O", 0.4057, 0.327, 0.2648], ["Mg", 0.6378, 0.2756, 0.5495], ["Al", 0.8148, 0.5968, 0.2053], ["O", 0.5457, 0.1583, 0.6294], ["O", 0.5418, 0.9182, 0.0385], ["Al", 0.8907, 0.983, 0.2683], ["Mg", 0.9042, 0.237, 0.1456], ["O", 0.7086, 0.6838, 0.14], ["Mg", 0.639, 0.9, 0.3735], ["O", 0.282, 0.1002, 0.5887], ["Mg", 0.194, 0.4547, 0.965], ["O", 0.3949, 0.6885, 0.8199], ["Mg", 0.9689, 0.0415, 0.7387], ["Mg", 0.8564, 0.782, 0.4049], ["Al", 0.593, 0.5555, 0.4933], ["Al", 0.1958, 0.9768, 0.9048], ["Al", 0.4698, 0.4327, 0.353], ["N", 0.4951, 0.6415, 0.5775], ["O", 0.7859, 0.2731, 0.0274], ["O", 0.7229, 0.3141, 0.6922], ["O", 0.6408, 0.6454, 0.7886], ["Mg", 0.4054, 0.2268, 0.5669], ["O", 0.9331, 0.9483, 0.1312], ["O", 0.93, 0.426, 0.371], ["O", 0.6402, 0.402, 0.895], ["O", 0.3931, 0.1466, 0.4066], ["O", 0.6627, 0.9434, 0.7037], ["O", 0.2064, 0.1357, 0.1939], ["Al", 0.4899, 0.4027, 0.9004], ["Mg", 0.3077, 0.3577, 0.7764], ["O", 0.981, 0.4749, 0.6266], ["Al", 0.9871, 0.7882, 0.649], ["Mg", 0.8317, 0.172, 0.8969], ["Mg", 0.1736, 0.2426, 0.5616], ["Al", 0.1295, 0.2439, 0.1204], ["Mg", 0.6348, 0.9586, 0.8786], ["O", 0.9769, 0.9077, 0.3771], ["Mg", 0.8638, 0.2381, 0.6164], ["N", 0.8864, 0.1374, 0.2988], ["Mg", 0.1351, 0.8422, 0.3759], ["N", 0.4593, 0.1468, 0.1116], ["O", 0.5043, 0.3618, 0.0487], ["N", 0.2216, 0.5835, 0.5782], ["O", 0.9798, 0.6911, 0.5251], ["O", 0.3014, 0.8502, 0.6531], ["O", 0.353, 0.472, 0.9101], ["O", 0.0305, 0.5178, 0.9099], ["N", 0.0204, 0.1786, 0.0269], ["O", 0.159, 0.3438, 0.8312], ["Al", 0.008, 0.478, 0.2616], ["Al", 0.0739, 0.5866, 0.6049], ["Al", 0.4142, 0.0063, 0.0715], ["O", 0.7237, 0.5535, 0.5758], ["Mg", 0.715, 0.7127, 0.6518], ["Mg", 0.9794, 0.7884, 0.1271], ["O", 0.7324, 0.8302, 0.95], ["Mg", 0.3679, 0.8397, 0.3025], ["Mg", 0.1944, 0.9672, 0.188], ["Mg", 0.3964, 0.7769, 0.5393], ["N", 0.5328, 0.7921, 0.2674], ["O", 0.3007, 0.3392, 0.6127], ["O", 0.7977, 0.5437, 0.9538], ["Al", 0.7421, 0.4175, 0.0139], ["Mg", 0.0993, 0.6811, 0.889], ["Mg", 0.9724, 0.0358, 0.4967], ["Mg", 0.4563, 0.1181, 0.8862]]}, "run_times": ["r²SCAN and HSE06 on the channel's crystal in our DFT code (8 atoms): 8 s on 16 vCPUs (Intel Xeon).", "melt, quench and vibrations of the glass with PET-MAD, 6 runs (136 atoms): 2,741 to 2,899 s each on 4 vCPUs (AMD EPYC).", "r²SCAN relaxation of the glass in our DFT code, 6 runs (136 atoms): 230 to 442 s each on 16 vCPUs (Intel Xeon).", "levels of the glass in our DFT code, once with HSE06 and twice with dielectric-dependent PBE0, 6 runs (136 atoms): 457 to 921 s each on 16 vCPUs (Intel Xeon).", "melt and quench of the insulator on the channel with PET-MAD, 10 runs (304 atoms): 1,150 to 2,002 s each on 16 vCPUs (AMD EPYC).", "r²SCAN relaxation of the stack in our DFT code, 10 runs (400 atoms): 253 to 696 s each on 16 vCPUs (Intel Xeon)."]}